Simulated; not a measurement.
{"material": "amorphous Al₀.₉P₀.₁O₁.₆ on Ge", "family": "amorphous insulators on silicon, germanium and other cubic channels", "design": {"channel": "Ge", "host": "Al", "guest": "P", "share": 0.1, "nitrogen": 0}, "what": "one cell of amorphous Al₀.₉P₀.₁O₁.₆", "formula": "Al43O77P5", "method": "Quenched from the melt with the learned potential PET-MAD, which also gave the vibrations, and relaxed with its cell in r²SCAN (our DFT code). The gap with vibrations is from one snapshot, so its difference from the gap at rest is noisy. A gap is at Γ. It passes over one filled level for every 20 anions, and up to as many empty ones that are spread over fewer than ten atoms. Our DFT code is version 0.2.0, and VASP is version 6.6.1, in our patched build r10. PET-MAD gives forces in two ways, as the gradient of its energy and by a quicker direct prediction, which needn't agree with it. This cell was quenched with the gradient, and the glasses in the method's own check against measurements with the direct forces. The optical permittivity is from r²SCAN in VASP.", "check_against_measurements": {"summary": "This method failed its check, against internal photoemission from one group on 12 channels and photoemission from seven groups on silicon. Between channels, a change in the insulator's conduction edge over the channel's valence edge was 0.68 eV off (root mean square), where 0.5 was allowed and predicting no change gives 0.70. A change of insulator was 0.69 eV off for electrons, against 0.64, and 0.87 for holes, against 0.92. Without silica, both were about twice as far off as predicting no change. Against internal photoemission, the conduction edges of insulators other than silica lay 0.5 eV too low on silicon, on average, and 0.5 eV too high on germanium. Barriers for holes were 0.7 eV too high on average, and Al₂O₃'s and HfO₂'s on silicon 0.9 to 2.3 eV too high. Nine of the alloy channels weren't compared, SiGe among them. The channel's gap, which the barrier for electrons subtracts, is unchecked, as are the density, the permittivity and the bonds.", "properties": {}}, "caveats": ["By our own rule, a cell is partly crystallised if its cations' strongest Bragg peak is over half a perfect crystal's. Glassy ones have 0.15 to 0.4 of it, and some lie between.", "The hybrid's gaps of these glasses can miss those of real films by about 2 eV either way. Silica's is 9.9 eV against a measured 8.9 (Afanas'ev and Stesmans, 2000)."], "quench_ps": 14.7, "partly_crystallised": false, "density_g_cm3": 2.593, "optical_permittivity_zz": 2.404, "gap_ev": {"r2scan": 4.29, "hse06": 5.393, "dielectric_dependent_pbe0": 7.812, "dielectric_dependent_pbe0_with_vibrations": 7.535}, "cations": {"Al": {"anions_around": 4.302, "median_bond_angstrom": 1.791}, "P": {"anions_around": 4.0, "median_bond_angstrom": 1.527}}, "largest_force_left_ev_angstrom": 0.025, "structure_from_learned_potential": {"lattice_angstrom": [[11.828, 0.0, 0.0], [0.0, 11.828, 0.0], [0.0, 0.0, 11.828]], "sites_fractional": [["Al", 0.6259, 0.6766, 0.0121], ["O", 0.9703, 0.3611, 0.5253], ["O", 0.8462, 0.0924, 0.7513], ["O", 0.2474, 0.8082, 0.674], ["Al", 0.52, 0.6865, 0.506], ["O", 0.116, 0.7074, 0.2972], ["O", 0.7398, 0.5047, 0.6701], ["Al", 0.6361, 0.4378, 0.4378], ["O", 0.1805, 0.5667, 0.6184], ["P", 0.8515, 0.2698, 0.2129], ["Al", 0.0316, 0.5879, 0.6351], ["O", 0.3732, 0.6592, 0.5273], ["O", 0.529, 0.2707, 0.7259], ["Al", 0.4611, 0.3057, 0.5938], ["O", 0.3634, 0.4258, 0.5798], ["Al", 0.2331, 0.9876, 0.4056], ["O", 0.4193, 0.2135, 0.9418], ["O", 0.962, 0.2813, 0.8369], ["O", 0.3035, 0.1025, 0.3322], ["O", 0.9281, 0.8912, 0.3022], ["O", 0.9805, 0.9717, 0.1142], ["Al", 0.6505, 0.3697, 0.7103], ["O", 0.0505, 0.9325, 0.7049], ["P", 0.4224, 0.6225, 0.0833], ["O", 0.7858, 0.3021, 0.6664], ["Al", 0.5041, 0.8863, 0.913], ["O", 0.9643, 0.2027, 0.2132], ["O", 0.718, 0.8832, 0.7586], ["Al", 0.7077, 0.0685, 0.2741], ["O", 0.3036, 0.6655, 0.0627], ["Al", 0.2998, 0.186, 0.458], ["Al", 0.6537, 0.8882, 0.4538], ["O", 0.9449, 0.5831, 0.5138], ["Al", 0.287, 0.6712, 0.6462], ["Al", 0.2323, 0.1056, 0.6752], ["O", 0.6322, 0.8254, 0.9645], ["Al", 0.3781, 0.5225, 0.4642], ["Al", 0.8853, 0.6939, 0.4383], ["O", 0.0376, 0.7263, 0.6872], ["O", 0.1537, 0.5278, 0.1295], ["Al", 0.2932, 0.8789, 0.8017], ["Al", 0.9156, 0.4706, 0.3822], ["Al", 0.7603, 0.8019, 0.877], ["O", 0.472, 0.8716, 0.7645], ["O", 0.5619, 0.49, 0.7735], ["Al", 0.1245, 0.9886, 0.1528], ["O", 0.1444, 0.3692, 0.7121], ["Al", 0.0312, 0.816, 0.8125], ["O", 0.2736, 0.5001, 0.3586], ["Al", 0.5064, 0.3981, 0.1808], ["O", 0.1854, 0.8617, 0.471], ["O", 0.7238, 0.6199, 0.099], ["O", 0.163, 0.8102, 0.8833], ["O", 0.5358, 0.8106, 0.4362], ["O", 0.2023, 0.8769, 0.1151], ["O", 0.7451, 0.9845, 0.3905], ["Al", 0.4045, 0.2576, 0.8044], ["O", 0.4783, 0.5873, 0.9643], ["Al", 0.2466, 0.7951, 0.0096], ["O", 0.4006, 0.0893, 0.1075], ["O", 0.8752, 0.6165, 0.3104], ["O", 0.5093, 0.711, 0.1154], ["Al", 0.8507, 0.4273, 0.6026], ["O", 0.2568, 0.0648, 0.5323], ["Al", 0.1546, 0.5738, 0.2724], ["O", 0.7775, 0.977, 0.1726], ["Al", 0.3077, 0.1744, 0.1957], ["Al", 0.5143, 0.2299, 0.3291], ["O", 0.1909, 0.2887, 0.4786], ["O", 0.7755, 0.7919, 0.4681], ["O", 0.5818, 0.3676, 0.3153], ["O", 0.3309, 0.2186, 0.6762], ["O", 0.127, 0.9696, 0.3037], ["O", 0.0646, 0.4695, 0.3386], ["O", 0.3475, 0.395, 0.8211], ["O", 0.5931, 0.7042, 0.6405], ["O", 0.4367, 0.2369, 0.4614], ["O", 0.3394, 0.5907, 0.7572], ["O", 0.5145, 0.0284, 0.9368], ["O", 0.0461, 0.3574, 0.0702], ["O", 0.6382, 0.9575, 0.5876], ["P", 0.8866, 0.9077, 0.1747], ["Al", 0.5894, 0.8502, 0.6839], ["O", 0.5946, 0.1731, 0.0586], ["Al", 0.8297, 0.2416, 0.7953], ["Al", 0.869, 0.9144, 0.4435], ["Al", 0.1083, 0.834, 0.6005], ["O", 0.4189, 0.2783, 0.2204], ["O", 0.8734, 0.7877, 0.1322], ["O", 0.0834, 0.1544, 0.6461], ["P", 0.4826, 0.1253, 0.015], ["Al", 0.0846, 0.2975, 0.5913], ["O", 0.9038, 0.8169, 0.8793], ["O", 0.5705, 0.1002, 0.3053], ["O", 0.3645, 0.844, 0.9348], ["O", 0.9514, 0.5522, 0.0848], ["O", 0.2631, 0.0196, 0.784], ["O", 0.5883, 0.3979, 0.0635], ["O", 0.5299, 0.5514, 0.4393], ["O", 0.8035, 0.2774, 0.0932], ["O", 0.2002, 0.2901, 0.2458], ["Al", 0.9746, 0.0561, 0.6747], ["Al", 0.852, 0.6377, 0.16], ["O", 0.7115, 0.2941, 0.8691], ["O", 0.419, 0.5207, 0.163], ["Al", 0.6764, 0.2948, 0.0141], ["O", 0.987, 0.8113, 0.4774], ["Al", 0.4353, 0.5139, 0.8409], ["O", 0.9574, 0.4891, 0.7147], ["Al", 0.1795, 0.3792, 0.3602], ["Al", 0.0314, 0.4049, 0.8131], ["Al", 0.7627, 0.995, 0.6682], ["Al", 0.6563, 0.5996, 0.7369], ["O", 0.8699, 0.3861, 0.263], ["O", 0.5922, 0.3678, 0.5594], ["O", 0.7819, 0.4534, 0.4579], ["O", 0.6983, 0.6639, 0.8623], ["O", 0.7735, 0.1995, 0.2881], ["Al", 0.2681, 0.4557, 0.699], ["O", 0.0811, 0.496, 0.9246], ["P", 0.057, 0.4857, 0.0534], ["O", 0.1741, 0.1268, 0.1227], ["Al", 0.083, 0.8329, 0.3556], ["Al", 0.0904, 0.2468, 0.1545], ["O", 0.8799, 0.9973, 0.5694]]}, "structure_after_r2scan": {"lattice_angstrom": [[11.684, 0.15, -0.24], [0.15, 12.061, 0.043], [-0.24, 0.043, 11.583]], "sites_fractional": [["Al", 0.626, 0.6764, 0.014], ["O", 0.9689, 0.3668, 0.5218], ["O", 0.8465, 0.0925, 0.748], ["O", 0.2488, 0.8031, 0.6775], ["Al", 0.5156, 0.6875, 0.5026], ["O", 0.1171, 0.71, 0.295], ["O", 0.7387, 0.5046, 0.6733], ["Al", 0.6345, 0.4415, 0.4348], ["O", 0.1806, 0.5668, 0.6246], ["P", 0.8502, 0.267, 0.2176], ["Al", 0.0314, 0.59, 0.6422], ["O", 0.3705, 0.6569, 0.5303], ["O", 0.5313, 0.2739, 0.7263], ["Al", 0.4635, 0.3089, 0.5905], ["O", 0.3634, 0.4265, 0.5826], ["Al", 0.2309, 0.9884, 0.4049], ["O", 0.418, 0.2051, 0.9398], ["O", 0.9692, 0.2791, 0.84], ["O", 0.3019, 0.0992, 0.3312], ["O", 0.9238, 0.8882, 0.2955], ["O", 0.9762, 0.9633, 0.104], ["Al", 0.6543, 0.3711, 0.7143], ["O", 0.0498, 0.9314, 0.703], ["P", 0.4278, 0.629, 0.0923], ["O", 0.7909, 0.3059, 0.6656], ["Al", 0.5089, 0.8876, 0.9166], ["O", 0.9646, 0.1999, 0.2097], ["O", 0.7167, 0.8866, 0.7637], ["Al", 0.7022, 0.0698, 0.2661], ["O", 0.3066, 0.6742, 0.0725], ["Al", 0.299, 0.1828, 0.4586], ["Al", 0.6469, 0.8842, 0.4457], ["O", 0.9469, 0.585, 0.5147], ["Al", 0.289, 0.6677, 0.6532], ["Al", 0.2329, 0.1049, 0.6767], ["O", 0.6366, 0.8227, 0.9725], ["Al", 0.3785, 0.5231, 0.4674], ["Al", 0.8853, 0.6936, 0.4352], ["O", 0.0381, 0.7271, 0.6899], ["O", 0.1607, 0.5251, 0.1326], ["Al", 0.2962, 0.8783, 0.8039], ["Al", 0.9182, 0.4692, 0.3884], ["Al", 0.7629, 0.8005, 0.8828], ["O", 0.4717, 0.8718, 0.7655], ["O", 0.5671, 0.489, 0.7811], ["Al", 0.1197, 0.9936, 0.1494], ["O", 0.1478, 0.367, 0.7119], ["Al", 0.0329, 0.8176, 0.8136], ["O", 0.2742, 0.498, 0.3583], ["Al", 0.4994, 0.3947, 0.1723], ["O", 0.1856, 0.865, 0.4711], ["O", 0.7238, 0.6071, 0.0993], ["O", 0.1673, 0.8152, 0.8872], ["O", 0.5273, 0.8093, 0.4307], ["O", 0.21, 0.8881, 0.1214], ["O", 0.7365, 0.9757, 0.379], ["Al", 0.407, 0.2579, 0.8028], ["O", 0.4821, 0.5976, 0.97], ["Al", 0.2529, 0.8043, 0.0173], ["O", 0.4041, 0.0854, 0.1092], ["O", 0.8778, 0.6174, 0.3066], ["O", 0.5166, 0.7118, 0.1289], ["Al", 0.8503, 0.4305, 0.6047], ["O", 0.2562, 0.0643, 0.5326], ["Al", 0.1534, 0.576, 0.276], ["O", 0.7728, 0.9833, 0.16], ["Al", 0.307, 0.1709, 0.1927], ["Al", 0.5137, 0.2344, 0.3283], ["O", 0.1894, 0.287, 0.4761], ["O", 0.7734, 0.7897, 0.4639], ["O", 0.5801, 0.3679, 0.3106], ["O", 0.3298, 0.2159, 0.675], ["O", 0.118, 0.9737, 0.3027], ["O", 0.0648, 0.4727, 0.3383], ["O", 0.353, 0.3931, 0.8275], ["O", 0.5919, 0.7057, 0.6407], ["O", 0.4336, 0.2401, 0.4583], ["O", 0.3449, 0.5859, 0.7654], ["O", 0.5239, 0.0256, 0.9418], ["O", 0.0377, 0.3656, 0.0757], ["O", 0.6351, 0.9523, 0.5824], ["P", 0.8795, 0.9073, 0.1649], ["Al", 0.5879, 0.8498, 0.683], ["O", 0.5984, 0.1708, 0.0638], ["Al", 0.8352, 0.239, 0.7952], ["Al", 0.8641, 0.9099, 0.4387], ["Al", 0.1075, 0.8322, 0.5996], ["O", 0.4151, 0.2777, 0.2123], ["O", 0.858, 0.79, 0.1224], ["O", 0.0803, 0.1546, 0.6427], ["P", 0.4856, 0.1207, 0.0177], ["Al", 0.0856, 0.297, 0.5885], ["O", 0.9075, 0.8138, 0.8817], ["O", 0.5673, 0.1059, 0.3048], ["O", 0.3713, 0.8469, 0.9424], ["O", 0.9578, 0.5641, 0.0771], ["O", 0.2645, 0.0167, 0.7858], ["O", 0.5657, 0.3899, 0.0434], ["O", 0.5273, 0.5537, 0.438], ["O", 0.7959, 0.2844, 0.0966], ["O", 0.2, 0.2882, 0.2441], ["Al", 0.9741, 0.0557, 0.6697], ["Al", 0.8535, 0.6397, 0.1557], ["O", 0.7145, 0.2925, 0.8665], ["O", 0.425, 0.5247, 0.1674], ["Al", 0.6693, 0.2928, 0.0097], ["O", 0.9875, 0.8097, 0.4755], ["Al", 0.4431, 0.5071, 0.8539], ["O", 0.9591, 0.4891, 0.7171], ["Al", 0.1811, 0.3797, 0.3566], ["Al", 0.0366, 0.3998, 0.8141], ["Al", 0.7612, 0.992, 0.6677], ["Al", 0.6554, 0.5987, 0.7399], ["O", 0.8709, 0.3774, 0.2739], ["O", 0.5926, 0.3699, 0.5565], ["O", 0.7797, 0.4625, 0.4574], ["O", 0.6999, 0.6671, 0.864], ["O", 0.7762, 0.1927, 0.2898], ["Al", 0.2697, 0.4559, 0.7034], ["O", 0.0893, 0.4914, 0.9243], ["P", 0.0604, 0.4885, 0.0535], ["O", 0.1692, 0.1284, 0.1161], ["Al", 0.0818, 0.835, 0.3517], ["Al", 0.0869, 0.2483, 0.1506], ["O", 0.8746, 0.9943, 0.5651]]}, "run_times": ["r²SCAN and HSE06 on the channel's crystal in our DFT code (8 atoms): 44 s on 16 vCPUs (Intel Xeon).", "melt and quench of the insulator on the channel with PET-MAD, 10 runs (255 atoms): 787 to 2,068 s each on 16 vCPUs (AMD EPYC, Intel Xeon).", "r²SCAN relaxation of the stack in our DFT code, 10 runs (255 atoms): 232 to 495 s each on 16 vCPUs (AMD EPYC, Intel Xeon).", "melt, quench and vibrations of the glass with PET-MAD, on its energy's gradient, 6 runs (125 atoms): 3,792 to 4,442 s each on 4 vCPUs (AMD EPYC).", "r²SCAN relaxation of the glass in our DFT code, 6 runs (125 atoms): 90 to 235 s each on 16 vCPUs (AMD EPYC, Intel Xeon).", "levels of the glass in our DFT code, once with HSE06 and twice with dielectric-dependent PBE0, 6 runs (125 atoms): 140 to 369 s each on 16 vCPUs (AMD EPYC, Intel Xeon)."]}